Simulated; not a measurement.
{"material": "amorphous SiO₂/largely crystalline HfO₂ with an oxide layer of Y, at 10.9×10¹⁴ cations/cm²", "family": "thinner and thicker dipole layers between amorphous silica and largely crystalline hafnia", "design": {"dopant": "Y", "codopant": null, "share": 50, "cations": 12}, "added_cations_1e14_per_cm2": {"Y": 10.88}, "method": "Learned potentials made this structure. NEP89 quenched the two films, and PET-MAD relaxed them, and then, with every mass set to 25 u, melted the middle of the stack at 5000 K, held it at 3200 K for 4.5 ps, cooled it to 1400 K in 9 ps and then to 100 K, and relaxed it. r²SCAN at 500 eV (PAW, Γ point, dipole correction) then relaxed it for up to 12 steps, towards 0.12 eV/Å. Atoms tagged 0 stayed where the potentials put them, and those tagged 2 moved as one body. The undoped stacks' and crystalline oxides' values were calculated beforehand in the DFT code, with the same PAW files. A threshold shift is the vacuum step of a blank, which is the same stack with a layer of HfO₂, less this stack's. The blank's layer has as many cations as this one. What HSE06 adds to the blank is taken from a blank with eight. No cell was tested for whether bonds still join the silica to the hafnia.", "check_against_measurements": "At this dose the method failed its check. With La, Al and Y, mean shifts from the blank were 0.37 V off, where predicting no shift gives 0.29, though the three came out in the measured order. From the stack with no layer, which wasn't the check's zero, they were 0.20 V off. The measured values were interpolated or scaled from other doses, and the other elements and quantities are unchecked at this one. Measured with Y alone, in other stacks: −0.14 V for 0.1 nm of its oxide, and −0.22 V for 0.7 nm (Zheng et al., IEEE Transactions on Electron Devices, 2022).", "limits": "There is no silicon channel, gate metal or fixed charge, and the layer was put at the interface by hand. The potentials have no explicit long-range electrostatics. PET-MAD's energies favour large dipoles more than r²SCAN's do, so it probably exaggerates differences between layers. The slab's free faces can set its gap. The melt's height is fixed by an assumed volume for each oxide, which the added thickness mostly repeats.", "note": "This is one small glass. Its step scatters from glass to glass by 0.6 to 1.2 V, depending on the layer, so only the mean of many is a prediction. A state's shares are as the DFT code divides it among the atoms, and another division would give other shares.", "zero_of_the_shifts": "The blank only adds HfO₂ to HfO₂, which should shift nothing, yet its vacuum step lies 0.41 ± 0.05 V from that of the stack with no layer, for an unknown cause. So the zero of these shifts is unsure by about that much, and those from the blank were mostly more negative than the measured ones.", "threshold_shift_of_all_cells_V": {"mean": -0.667, "standard_error": 0.079, "cells": 128, "mean_from_the_stack_with_no_layer": -0.257}, "r2SCAN": {"vacuum_step_hafnia_less_silica_eV": -1.127, "slab_gap_eV": 4.023, "highest_filled_state_shares": {"O": 0.94, "Si": 0.0, "Hf": 0.04, "Y": 0.02}, "lowest_empty_state_shares": {"O": 0.41, "Si": 0.0, "Hf": 0.57, "Y": 0.02}, "threshold_shift_V": -0.667, "largest_force_left_eV_per_angstrom": 0.089, "dopants": {"Y": {"effective_coordination_number": 5.32, "oxygen_bond_angstrom": 2.282, "share_of_its_oxygens_on_Si": 0.57, "share_of_its_oxygens_on_Hf": 0.5}}, "Si_O_Si_bridges": 37, "oxygens_on_one_Si": 22, "O_O_bonds": 0}, "structure_from_the_learned_potentials": {"cell_angstrom": [10.5, 10.5, 31.0], "elements": "O O O O O O O O O O Si O O Si O Si O Si Si Si O O Si O Si Si O O O O O O O O O Si Si Si Si O O O O Si Si Si Si O O O O O O Si O Si Si Si O Si Si O O O Si O O O O O O O O O Hf O O Hf O O O O Hf Hf O Hf Hf O O O O O O O Hf Hf Hf O O O Hf O O O O Hf O O O O O Hf Hf O O O O Hf O O O Hf Hf O O Hf Hf O O O Hf O Hf O O Hf Hf O Hf O Hf O O O O Y O Y Y Y O O O Y O O O Y Y O O O Y O Y O Y O O Y O O Y O", "tags": "111111010110011001101100110001111110100000001100101011010100010101000000212212122222111121121111122112211112221212222211212122112222211111212211111111111111111111111111111111", "positions_angstrom": [[1.924, 5.896, 12.405], [3.563, 9.572, 11.914], [0.642, 0.734, 10.653], [1.834, 2.61, 11.797], [8.84, 9.908, 10.708], [9.875, 5.83, 11.369], [4.453, 9.65, 6.954], [2.476, 3.675, 14.2], [8.537, 1.467, 6.506], [5.638, 8.112, 10.843], [3.574, 5.8, 12.124], [7.376, 3.233, 5.193], [0.946, 4.693, 7.195], [8.068, 0.648, 17.192], [9.736, 3.137, 14.419], [6.876, 3.673, 9.116], [5.668, 2.308, 6.718], [8.384, 2.422, 14.944], [3.089, 3.032, 12.824], [7.638, 4.477, 6.234], [7.705, 4.587, 10.186], [6.964, 2.116, 9.616], [7.037, 1.801, 5.978], [3.736, 7.984, 9.013], [3.74, 2.735, 17.847], [10.051, 10.202, 9.757], [4.227, 7.091, 6.607], [0.634, 2.072, 6.786], [2.06, 8.692, 7.088], [9.674, 9.951, 13.567], [4.224, 6.656, 13.314], [4.027, 6.092, 10.613], [8.539, 9.604, 17.261], [10.017, 3.41, 10.486], [10.4, 6.597, 13.905], [10.15, 5.696, 7.218], [5.122, 9.418, 11.716], [1.544, 3.213, 7.524], [5.978, 0.838, 9.365], [6.539, 0.26, 5.601], [0.088, 8.867, 8.92], [5.784, 6.479, 8.583], [7.687, 3.846, 7.732], [4.573, 2.698, 7.844], [2.373, 9.707, 15.36], [4.875, 7.151, 9.779], [0.469, 8.68, 7.338], [9.09, 5.178, 6.093], [1.916, 0.529, 14.518], [5.279, 3.87, 8.758], [4.068, 1.818, 13.166], [10.352, 9.984, 6.562], [3.942, 4.22, 12.161], [0.854, 2.444, 10.505], [9.738, 0.863, 8.693], [0.436, 6.661, 12.323], [5.798, 6.813, 6.976], [9.33, 4.903, 10.159], [4.536, 1.378, 8.8], [9.944, 0.983, 7.092], [3.575, 8.362, 7.424], [5.861, 0.156, 10.849], [6.461, 5.6, 6.147], [8.982, 1.28, 15.972], [6.073, 9.755, 6.817], [0.832, 4.683, 15.982], [9.519, 5.755, 8.712], [6.605, 8.215, 6.665], [3.15, 3.108, 7.183], [6.627, 10.364, 8.233], [1.504, 2.949, 9.112], [10.481, 7.232, 6.821], [4.581, 1.284, 23.99], [3.214, 8.474, 18.294], [1.079, 8.005, 25.38], [1.076, 9.259, 23.796], [10.257, 7.92, 21.726], [6.328, 5.421, 24.279], [1.056, 1.07, 20.779], [1.081, 6.534, 23.992], [6.327, 4.046, 25.75], [8.075, 9.261, 23.797], [9.829, 5.422, 24.279], [4.581, 2.754, 25.381], [0.668, 6.724, 19.425], [0.956, 6.282, 21.344], [9.622, 0.784, 20.082], [7.818, 7.174, 15.555], [8.078, 6.537, 23.989], [9.332, 2.424, 21.226], [3.337, 2.759, 21.468], [1.082, 4.008, 23.8], [6.398, 7.844, 21.672], [5.907, 0.04, 22.204], [6.779, 6.234, 20.34], [1.229, 8.231, 18.188], [1.195, 9.59, 21.535], [2.831, 1.606, 25.807], [2.828, 4.047, 25.758], [4.765, 5.851, 20.222], [7.786, 3.499, 21.78], [9.824, 1.608, 25.807], [2.831, 6.858, 25.807], [1.138, 4.446, 20.107], [9.334, 4.734, 17.672], [7.913, 7.667, 17.622], [6.48, 0.812, 16.859], [6.328, 9.298, 25.755], [8.079, 1.289, 23.981], [4.579, 6.536, 23.988], [3.086, 10.49, 22.138], [9.826, 0.171, 24.28], [4.448, 4.398, 21.66], [6.328, 6.855, 25.806], [9.829, 6.857, 25.805], [4.585, 9.26, 23.794], [4.576, 4.009, 23.798], [2.828, 0.172, 24.279], [4.824, 3.945, 17.946], [6.697, 6.016, 18.248], [1.078, 1.284, 23.996], [4.551, 8.767, 21.759], [4.58, 8.005, 25.379], [9.79, 10.356, 22.147], [2.829, 9.298, 25.748], [8.079, 2.755, 25.376], [4.587, 1.183, 21.076], [6.391, 5.158, 22.185], [8.079, 4.013, 23.794], [6.333, 1.604, 25.804], [8.078, 8.006, 25.38], [9.827, 4.049, 25.751], [6.331, 0.169, 24.279], [2.568, 8.001, 21.461], [2.72, 5.316, 22.19], [0.804, 4.995, 18.162], [8.367, 8.776, 21.599], [7.779, 4.489, 20.099], [1.079, 2.757, 25.384], [1.31, 9.64, 16.611], [2.83, 5.419, 24.284], [9.824, 9.299, 25.752], [9.967, 5.168, 22.183], [8.161, 7.589, 19.753], [8.04, 10.171, 20.317], [10.026, 8.607, 15.176], [2.14, 6.335, 17.365], [1.507, 9.931, 12.503], [1.329, 2.56, 15.604], [5.592, 7.732, 14.953], [5.963, 2.725, 21.346], [0.659, 8.14, 11.797], [1.865, 8.404, 14.497], [7.955, 0.027, 12.51], [0.423, 9.518, 19.567], [10.039, 7.411, 17.062], [7.597, 3.612, 15.767], [2.404, 6.002, 14.987], [7.3, 3.838, 17.984], [2.149, 3.25, 17.772], [4.155, 1.614, 19.022], [4.723, 9.82, 20.106], [4.662, 10.075, 17.907], [4.018, 9.676, 15.58], [5.158, 1.141, 14.822], [8.527, 1.61, 18.459], [9.307, 5.22, 15.443], [5.994, 9.474, 13.152], [7.324, 1.663, 13.956], [4.345, 6.462, 17.976], [3.805, 1.828, 16.456], [4.377, 6.316, 15.863], [1.081, 3.04, 21.688], [5.962, 8.337, 17.263]]}, "structure_after_r2SCAN": {"cell_angstrom": [10.5, 10.5, 31.0], "elements": "O O O O O O O O O O Si O O Si O Si O Si Si Si O O Si O Si Si O O O O O O O O O Si Si Si Si O O O O Si Si Si Si O O O O O O Si O Si Si Si O Si Si O O O Si O O O O O O O O O Hf O O Hf O O O O Hf Hf O Hf Hf O O O O O O O Hf Hf Hf O O O Hf O O O O Hf O O O O O Hf Hf O O O O Hf O O O Hf Hf O O Hf Hf O O O Hf O Hf O O Hf Hf O Hf O Hf O O O O Y O Y Y Y O O O Y O O O Y Y O O O Y O Y O Y O O Y O O Y O", "tags": "111111010110011001101100110001111110100000001100101011010100010101000000212212122222111121121111122112211112221212222211212122112222211111212211111111111111111111111111111111", "positions_angstrom": [[1.858, 5.75, 12.313], [3.45, 9.485, 11.779], [0.574, 0.692, 10.643], [1.732, 2.596, 11.745], [8.748, 9.851, 10.595], [9.799, 5.722, 11.348], [4.453, 9.65, 6.954], [2.41, 3.522, 14.119], [8.537, 1.467, 6.506], [5.591, 8.02, 10.852], [3.507, 5.695, 12.013], [7.376, 3.233, 5.193], [0.946, 4.693, 7.195], [7.876, 0.346, 16.936], [9.583, 2.873, 14.186], [6.876, 3.673, 9.116], [5.668, 2.308, 6.718], [8.232, 2.176, 14.722], [3.029, 2.932, 12.728], [7.638, 4.477, 6.234], [7.66, 4.602, 10.184], [6.963, 2.11, 9.618], [7.037, 1.801, 5.978], [3.736, 7.984, 9.013], [3.559, 2.422, 17.623], [10.004, 10.178, 9.729], [4.227, 7.091, 6.607], [0.634, 2.072, 6.786], [2.06, 8.692, 7.088], [9.566, 9.72, 13.439], [4.168, 6.598, 13.14], [3.944, 5.993, 10.496], [8.355, 9.298, 16.976], [9.935, 3.344, 10.382], [10.318, 6.408, 13.814], [10.15, 5.696, 7.218], [5.01, 9.345, 11.649], [1.544, 3.213, 7.524], [5.978, 0.838, 9.365], [6.539, 0.26, 5.601], [0.088, 8.867, 8.92], [5.784, 6.479, 8.583], [7.687, 3.846, 7.732], [4.573, 2.698, 7.844], [2.21, 9.458, 15.229], [4.833, 7.091, 9.761], [0.469, 8.68, 7.338], [9.09, 5.178, 6.093], [1.788, 0.3, 14.397], [5.279, 3.87, 8.758], [3.954, 1.67, 13.001], [10.352, 9.984, 6.562], [3.899, 4.125, 12.093], [0.781, 2.401, 10.455], [9.738, 0.863, 8.693], [0.382, 6.529, 12.257], [5.798, 6.813, 6.976], [9.285, 4.854, 10.11], [4.536, 1.378, 8.8], [9.944, 0.983, 7.092], [3.575, 8.362, 7.424], [5.799, 0.076, 10.805], [6.461, 5.6, 6.147], [8.8, 1.022, 15.755], [6.073, 9.755, 6.817], [0.614, 4.402, 15.804], [9.519, 5.755, 8.712], [6.605, 8.215, 6.665], [3.15, 3.108, 7.183], [6.627, 10.364, 8.233], [1.504, 2.949, 9.112], [10.481, 7.232, 6.821], [4.258, 0.88, 23.743], [3.03, 8.158, 18.08], [0.756, 7.601, 25.133], [0.754, 8.855, 23.55], [9.948, 7.536, 21.496], [6.005, 5.016, 24.033], [0.765, 0.69, 20.557], [0.758, 6.13, 23.745], [6.004, 3.642, 25.503], [7.752, 8.857, 23.55], [9.506, 5.018, 24.033], [4.258, 2.349, 25.135], [0.455, 6.386, 19.213], [0.638, 5.897, 21.123], [9.334, 0.399, 19.848], [7.638, 6.866, 15.375], [7.756, 6.132, 23.743], [9.026, 2.031, 21.001], [3.032, 2.387, 21.216], [0.759, 3.604, 23.553], [6.087, 7.474, 21.408], [5.602, -0.356, 21.972], [6.495, 5.858, 20.103], [1.047, 7.905, 18.001], [0.892, 9.211, 21.31], [2.508, 1.202, 25.56], [2.506, 3.643, 25.511], [4.478, 5.46, 19.975], [7.503, 3.132, 21.529], [9.501, 1.203, 25.56], [2.508, 6.453, 25.561], [0.791, 4.071, 19.874], [9.08, 4.498, 17.453], [7.719, 7.346, 17.433], [6.292, 0.508, 16.595], [6.005, 8.893, 25.508], [7.756, 0.885, 23.734], [4.256, 6.132, 23.741], [2.784, 10.106, 21.9], [9.504, -0.233, 24.034], [4.145, 4.017, 21.413], [6.005, 6.451, 25.56], [9.506, 6.453, 25.559], [4.262, 8.856, 23.548], [4.253, 3.604, 23.552], [2.506, -0.233, 24.033], [4.664, 3.606, 17.699], [6.448, 5.709, 18.02], [0.755, 0.88, 23.75], [4.245, 8.402, 21.508], [4.258, 7.601, 25.133], [9.47, 9.972, 21.894], [2.506, 8.894, 25.502], [7.756, 2.351, 25.129], [4.296, 0.825, 20.853], [6.089, 4.787, 21.94], [7.756, 3.609, 23.547], [6.01, 1.2, 25.558], [7.755, 7.602, 25.134], [9.504, 3.645, 25.504], [6.008, -0.236, 24.032], [2.257, 7.628, 21.208], [2.41, 4.928, 21.943], [0.557, 4.699, 17.948], [8.055, 8.403, 21.345], [7.474, 4.109, 19.843], [0.756, 2.353, 25.137], [1.132, 9.376, 16.467], [2.507, 5.015, 24.038], [9.501, 8.894, 25.505], [9.624, 4.767, 21.939], [7.916, 7.194, 19.554], [7.743, 9.777, 20.031], [9.871, 8.381, 15.055], [1.933, 6.036, 17.174], [1.396, 9.778, 12.404], [1.208, 2.316, 15.417], [5.423, 7.482, 14.799], [5.673, 2.351, 21.137], [0.599, 7.984, 11.684], [1.705, 8.191, 14.334], [7.84, -0.211, 12.426], [0.141, 9.15, 19.344], [9.865, 7.122, 16.882], [7.429, 3.359, 15.528], [2.19, 5.75, 14.854], [7.047, 3.54, 17.72], [1.984, 2.977, 17.56], [3.947, 1.304, 18.8], [4.438, 9.483, 19.878], [4.479, 9.768, 17.702], [3.844, 9.392, 15.436], [5.007, 0.842, 14.613], [8.294, 1.275, 18.232], [9.109, 4.964, 15.232], [5.815, 9.388, 13.117], [7.161, 1.433, 13.746], [4.132, 6.164, 17.764], [3.601, 1.518, 16.242], [4.179, 6.049, 15.666], [0.773, 2.655, 21.446], [5.794, 8.05, 17.09]]}, "run_times": ["melt and quench of 2 cells with the learned potential PET-MAD, 64 runs (174 atoms): 2,222 to 5,512 s each on 4 vCPUs (AMD EPYC, Intel Xeon).", "r²SCAN relaxation, 128 runs (174 atoms): 111 to 937 s each on 16 vCPUs (AMD EPYC, Intel Xeon).", "HSE06 single point, 4 runs (174 atoms): 446 to 554 s each on 16 vCPUs (AMD EPYC)."]}